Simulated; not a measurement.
{"formula": "C4H4N2O3", "space_group": "P2_1/c", "property": "band gap", "method": {"name": "HSE06, without phonons or spin–orbit coupling, but for the values that name the coupling", "program": "dft", "known_error": "In our tests on crystals of molecules or rare-gas atoms, HSE06's gap was 2 to 4.6 eV narrower than our G₀W₀'s and 3.8 narrower than one measured band gap, though 0.3 above one edge of absorption."}, "notes": ["HSE06's band edges were sought on its k-mesh, at points where the ground state's bands lie at or near their edges, and where its own levels pointed to a narrower gap. So a place that symmetry doesn't fix is usually taken from those bands, and is only rough.", "Coordinates of k are in the reciprocal axes of the conventional cell."], "caution": "The crystal's structure or ground state is in some doubt; see the notes after the results.", "values": {"band_gap_eV": 5.43, "gap_type": "direct", "valence_top_at": "near k = (0.04, 0, 0.42)", "conduction_bottom_at": "near k = (0.04, 0, 0.42)", "least_direct_gap_eV": 5.43, "band_gap_with_spin_orbit_eV": 5.43}, "structure": {"cell": {"a": 6.711, "b": 13.722, "c": 6.129, "beta": 116.04}, "sites": [["C", "4e", 0.0248, 0.0744, 0.3004], ["C", "4e", 0.1444, 0.6594, 0.9729], ["C", "4e", 0.3684, 0.6455, 0.1819], ["C", "4e", 0.3704, 0.6106, 0.4139], ["H", "4e", 0.1858, 0.1235, 0.6497], ["H", "4e", 0.1811, 0.5387, 0.5516], ["H", "4e", 0.4566, 0.5907, 0.1264], ["H", "4e", 0.4636, 0.7128, 0.2143], ["O", "4e", 0.1169, 0.701, 0.7868], ["O", "4e", 0.1906, 0.0384, 0.2961], ["O", "4e", 0.465, 0.1125, 0.891], ["N", "4e", 0.033, 0.1184, 0.5044], ["N", "4e", 0.1774, 0.5713, 0.3985]], "relaxed_in": "r²SCAN+rVV10", "starting_structure": "a measured one from the Crystallography Open Database"}, "ground_state": {"method": "r²SCAN+rVV10", "program": "dft", "energy_above_hull_meV_per_atom": 104, "band_gap_eV": 4.12, "magnetic_order": "none"}, "notes_on_the_results": {"notes": ["The valence bands are as high at the zone-boundary point k = (0, 0.5, 0.5), to within 0.01 eV.", "Spin–orbit coupling doesn't change the gap in r²SCAN on this structure, and so is taken not to change HSE06's.", "The remaining notes are on the crystal's structure and ground state.", "Only estimates put some other structures of this formula higher, so one may still be lower. They rest partly on a stored DFT result in the DFT code's r²SCAN, shifted by a fit to the scale of the DFT code's r²SCAN+rVV10, and partly on a structure that a learned potential relaxed, and DFT didn't."]}, "run_times": {"this_property": ["HSE06 single point with band energies (52 atoms, 12 k-points, bands at 8 k-points): 85 s on 16 vCPUs (Intel Xeon).", "r²SCAN single point, 2 runs (52 atoms): 3 s (20 k-points) and 18 s (84 k-points) on 16 vCPUs.", "r²SCAN single point with band energies, 3 runs (52 atoms, 20 k-points): from 16 s (bands at 31 k-points) to 30 s (bands at 93 k-points) on 16 vCPUs (Intel Xeon), summing to 69 s.", "r²SCAN+SOC single point with band energies (52 atoms, 20 k-points, with a search for the band edges over many further k-points): 60 s on 16 vCPUs (Intel Xeon).", "Together these used 63 vCPU-minutes.", "Of these, the runs added for a study of the band edges with spin–orbit coupling (methods run: r²SCAN, r²SCAN+SOC) used 40 vCPU-minutes.", "A calculation may also rest on runs that weren't added for it."]}}